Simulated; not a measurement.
{"formula": "CsK2Sb", "space_group": "Fm-3m", "property": "infrared spectrum", "method": {"name": "r²SCAN+rVV10, from the harmonic vibrations at Γ and the Born charges, with the response to a field in r²SCAN", "program": "dft", "known_error": "In our tests of r²SCAN on 200 measured infrared and Raman lines of 41 crystals, half of the frequencies were within 1.6% and nine in ten within 7%, soft ones worst, but no intensity was compared with a measurement."}, "notes": ["By symmetry, the optical modes are T2g, seen in Raman spectra alone; and 2T1u, seen in infrared spectra alone.", "Only a few kinds of bond are examined in naming a mode's motion, so it may also stretch others.", "The lines are at their harmonic, transverse frequencies. Stability away from Γ wasn't calculated. Intensities are areas, averaged over directions and for a mole of the formula as it's written. A relative one has the largest as 100, and is null where symmetry forbids the line. Only the main shares of the kinetic energy are given.", "The values leave out spin–orbit coupling.", "The remaining notes are on the crystal's structure and ground state.", "The gap in r²SCAN+rVV10 is typically 20 to 30% too narrow, by our tests.", "With spin–orbit coupling a gap in r²SCAN+rVV10 is usually too narrow, so it needn't be nearer the real one than the gap without."], "structure": {"cell": {"a": 8.547}, "sites": [["Cs", "4a", 0, 0, 0], ["K", "8c", 0.25, 0.25, 0.25], ["Sb", "4b", 0.5, 0.5, 0.5]], "relaxed_in": "r²SCAN+rVV10", "starting_structure": "a calculated one from the Materials Project"}, "values": {"infrared_active_lines": 2, "strongest_line_cm-1": 105, "its_intensity_km_per_mol": 223, "total_intensity_km_per_mol": 367, "highest_polar_longitudinal_frequency_cm-1": 126, "lines": [{"frequency_cm-1": 56, "symmetry": "T1u", "relative_intensity": 64, "raman_active": false, "kinetic_energy": "Cs 55%, Sb 43%"}, {"frequency_cm-1": 105, "symmetry": "T1u", "relative_intensity": 100, "raman_active": false, "kinetic_energy": "K 74%, Sb 20%", "motion": "stretches K–Sb"}, {"frequency_cm-1": 114, "symmetry": "T2g", "relative_intensity": null, "raman_active": true, "kinetic_energy": "K 100%"}]}, "ground_state": {"method": "r²SCAN+rVV10", "program": "dft", "energy_above_hull_meV_per_atom": 0, "magnetic_order": "none"}, "notes_on_the_results": {"notes": ["The Born charges, as means over directions and each element's atoms, are 1.15 for Cs, 0.91 for K and −2.98 for Sb. A flat surface's strongest phonon polariton, at which the permittivity is −1, lies at 123 cm⁻¹."]}, "run_times": {"this_property": ["r²SCAN+rVV10 finite-difference Γ-point phonons with their ground state (4 atoms, 5×5×5 k-mesh): 23 s on 4 vCPUs (Intel Xeon 6975P-C).", "r²SCAN DFPT permittivity and Born charges with their ground state (4 atoms, 5×5×5 k-mesh, further k-points of its own for the field's response): 33 s on 4 vCPUs (AMD EPYC).", "Together these used 3.7 vCPU-minutes."]}}